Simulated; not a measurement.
{"formula": "CsRb2F3", "space_group": "Immm", "property": "spin–orbit splittings at the band edges", "method": {"name": "r²SCAN with spin–orbit coupling", "program": "dft", "known_error": "In our tests on 11 semiconductors with no atom heavier than tellurium, r²SCAN's split-off energies were typically 5% under the measured ones (in Carrier and Wei, arXiv:cond-mat/0403409), while its gaps are usually too narrow, and its spin splittings have had only one test against measurement (Sakano et al., arXiv:1205.3005)."}, "notes": ["The bands, and so the gap, were made self-consistent with spin–orbit coupling, with no atom moved.", "The crystal has an inversion, which with time reversal keeps every level twofold, so no band's spins are split.", "Coordinates of k are in the reciprocal axes of the conventional cell.", "The remaining notes are on the crystal's structure and ground state.", "The gap of a halide in r²SCAN is typically 25 to 35% too narrow, by our tests."], "structure": {"cell": {"a": 4.069, "b": 5.78, "c": 12.237}, "sites": [["Cs", "2a", 0, 0, 0], ["Rb", "4i", 0, 0, 0.3336], ["F", "2d", 0.5, 0, 0.5], ["F", "4j", 0.5, 0, 0.1779]], "relaxed_in": "r²SCAN", "starting_structure": "a calculated one from the Alexandria database"}, "values": {"r²SCAN_gap_without_the_coupling_eV": 6.12, "r²SCAN_gap_with_the_coupling_eV": 6.1, "valence_top_at": "zone-boundary point k = (0, 0, 1)", "conduction_bottom_at": "Γ", "valence_spin_splitting_meV": 0, "valence_spin_splitting_coefficient_α_eV_Å": 0, "conduction_spin_splitting_meV": 0, "conduction_spin_splitting_coefficient_α_eV_Å": 0}, "ground_state": {"method": "r²SCAN", "program": "dft", "energy_above_hull_meV_per_atom": 8, "magnetic_order": "none"}, "notes_on_the_results": {"notes": ["Without the coupling, the valence edge at the zone-boundary point k = (0, 0, 1) has three levels within 255 meV. With it, the second pair of levels there lies 204 meV lower than the first, and the third 318 meV lower. The closest fit to one threefold level has a split-off energy of 143 meV. That doesn't count as a value, since without the coupling another level lies only 123 meV beyond them, and may be among those pairs.", "Without the coupling, the conduction edge isn't a threefold level that lies clear of the other bands, so it gets no split-off energy."]}, "run_times": {"this_property": ["r²SCAN+SOC single point with band energies (6 atoms, 64 k-points, with a search for the band edges over many further k-points): 12 s on 16 vCPUs (Intel Xeon)."]}}